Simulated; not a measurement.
{"formula": "La2Zr2O7", "space_group": "Fd-3m", "property": "the thermal expansion, the Grüneisen parameter, and the volume and bulk modulus when warm", "method": {"name": "quasi-harmonic phonons, starting from the crystal as relaxed in r²SCAN", "program": "The DFT code; the learned potential PET-MAD; the learned potential PET-OMat", "settings": {"functional": "PBEsol", "axes": false}, "run_in": "PBEsol", "by_quantity": ["bulk modulus: PBEsol, Reuss's bound at 300 K, on the crystal relaxed again in that", "Grüneisen parameter, linear thermal expansion: PBEsol, quasi-harmonic to first order, at 300 K, on the crystal relaxed again in that", "heat capacity: PBEsol, quasi-harmonic to first order, at constant pressure, with the electrons' part, if any, at 300 K, on the crystal relaxed again in that", "mean linear thermal expansion: PBEsol, quasi-harmonic to first order, on the crystal relaxed again in that"], "in_general": "Phonons at a few wavevectors are calculated with the crystal pulled and pushed, after relaxing it in the chosen functional. Grüneisen's relation gives the expansion, at the volume of 0 K. Further anharmonicity and magnetic disorder are left out. For 50 simple crystals at 300 K, PBEsol and r²SCAN were typically 5–10% off measurement, and one time in ten a quarter off (Adachi, 2009; Corruccini and Gniewek, 1961; others). The DFT code gives the forces and stresses. Our own scripts take the compliance and the phonons by finite differences, and sum over the modes. Learned potentials, on structures that they relaxed, usually guide the choice of wavevectors and swelling.", "caveats": ["Learned potentials only chose its wavevectors and screened its stability.", "Here the full approximation takes each frequency as a straight line in the strain. In our test on seven cubic crystals, a fifth to a third of its rise over the first-order value came from that simplification.", "This first-order formula was chosen here over the full quasi-harmonic one because it matched measured expansions better, and this crystal may have been among those compared."]}, "caution": "Some of these results are doubtful; see the notes after them.", "values": {"mean_linear_thermal_expansion_at_300_K_by_PBEsol_in_10⁻⁶/K": 10.3, "mean_linear_thermal_expansion_from_300_to_1000_K_by_PBEsol_in_10⁻⁶/K": 11.4, "mean_Grüneisen_parameter_at_300_K_by_PBEsol": 2.14, "thermal_pressure_coefficient_at_300_K_by_PBEsol_in_MPa/K": 5.11, "Reuss_bulk_modulus_at_300_K_by_PBEsol_in_GPa": "162.0 (and 169.4 at 0 K without vibrations)", "heat_capacity_at_constant_pressure_at_300_K_by_PBEsol_in_J/(K·mol_of_atoms)": 20.8, "volume_at_300_K_with_vibrations_by_PBEsol_in_Å³_per_atom": "14.24 (and 14.07 without them)", "mean_linear_thermal_expansion_at_300_K_in_the_full_quasi-harmonic_approximation_by_PBEsol_in_10⁻⁶/K": 11.1, "share_of_the_positive_part_of_the_expansion_at_300_K_that_modes_with_a_negative_Grüneisen_parameter_cancel_by_PBEsol_in_%": 0}, "structure": {"origin_choice": 2, "cell": {"a": 10.814}, "sites": [["La", "16c", 0, 0, 0], ["Zr", "16d", 0.5, 0.5, 0.5], ["O", "8a", 0.125, 0.125, 0.125], ["O", "48f", 0.4184, 0.125, 0.125]], "relaxed_in": "r²SCAN", "starting_structure": "a measured one from the Crystallography Open Database"}, "notes_on_the_results": {"notes": ["Thermal expansion, quasi-harmonic to first order, in the DFT code with PBEsol, after relaxing the crystal again in that method, to 14.07 Å³ per atom. The phonons are frozen waves at one special wavevector, in a supercell of 44 atoms, with the crystal pulled and pushed by up to 0.8%. The wavevectors were chosen by the learned potentials PET-MAD and PET-OMat, which give 11.5 and 12.1 × 10⁻⁶/K for the mean coefficient, on structures that the potentials relaxed and DFT didn't. In our tests on smaller cells such a set typically missed a denser one's mean coefficient by 1%, and one time in ten by 4%.", "At 300 K the mean linear coefficient is 10.3 × 10⁻⁶/K. The mean coefficient is 6.0 at 100 K, 9.0 at 200 K, 10.9 at 400 K, 11.2 at 500 K, 11.6 at 700 K, 11.7 at 1000 K and 11.8 at 1300 K, and averages 11.4 from 300 to 1000 K. The modes and the stiffness are kept as at 0 K, so a real crystal's coefficient usually rises further when hot.", "At 300 K the coefficient is the mean Grüneisen parameter, 2.14, times the heat capacity, 2.39 J/(K cm³), over three times the bulk modulus, 165.6 GPa by Reuss's bound, all at the volume that zero-point motion gives at 0 K. The first two multiply to the thermal pressure coefficient, by which the pressure rises at fixed volume: 5.11 MPa/K. The full quasi-harmonic approximation, which lets the crystal soften as it swells, gives 11.1 × 10⁻⁶/K, and in insulators tends to overshoot. Here the full approximation takes each frequency as a straight line in the strain. In our test on seven cubic crystals, a fifth to a third of its rise over the first-order value came from that simplification.", "The lowest third of the modes, at 128 cm⁻¹ on average and with 44% of their kinetic energy on La, have a Grüneisen parameter of 2.99, and add 5.7 × 10⁻⁶/K to the mean coefficient. For the middle third (279 cm⁻¹, 68% on O) those are 1.67 and 2.8, and for the highest (510 cm⁻¹, 96% on O) 1.46 and 1.8. In our test, a finer set of wavevectors typically moved such a parameter by under 0.1, but by up to 0.4, and a frequency by up to 6%. No mode at these wavevectors has a negative Grüneisen parameter.", "Zero-point motion changes the static crystal's volume by +0.63%, and warming to 300 K by a further +0.61%, which makes 14.24 Å³ per atom. That takes the bulk modulus from the static crystal's 169.4 GPa to 162.0. The heat capacity at 300 K is 20.4 J/(K·mol of atoms) at constant volume, and 20.8 at constant pressure.", "The calculated modes' frequencies follow, in cm⁻¹ at the volume of 0 K, with each one's Grüneisen parameter under an even pressure in brackets. At X: 2 × 61 (8.45), 2 × 76 (5.37), 2 × 85 (4.22), 2 × 96 (2.43), 2 × 121 (3.14), 2 × 126 (0.73), 2 × 159 (2.61), 2 × 161 (1.32), 2 × 166 (1.59), 2 × 170 (1.58), 2 × 184 (1.13), 2 × 194 (1.92), 2 × 226 (1.45), 2 × 237 (0.80), 2 × 249 (2.17), 2 × 257 (2.48), 2 × 282 (1.66), 2 × 307 (1.16), 2 × 319 (1.89), 2 × 320 (1.52), 2 × 331 (1.69), 2 × 349 (1.57), 2 × 364 (1.53), 2 × 368 (1.38), 2 × 382 (1.22), 2 × 437 (2.15), 2 × 496 (1.24), 2 × 521 (1.12), 2 × 536 (1.72), 2 × 545 (1.66), 2 × 550 (1.58), 2 × 683 (1.17), 2 × 729 (1.14).", "In DFT the crystal is stable at the wavevectors that were calculated, near the volume that zero-point motion gives it, and hasn't been tested elsewhere. It is stable throughout the zone in the learned potentials PET-MAD and PET-OMat, on structures that the potentials relaxed and DFT didn't. Left out are defects, melting and other changes of phase, and any anharmonicity beyond the modes' shift with strain."], "on_the_method": {"caveats": ["The wavevectors were chosen by the learned potentials PET-MAD and PET-OMat, which give 11.5 and 12.1 × 10⁻⁶/K for the mean coefficient, on structures that the potentials relaxed and DFT didn't. In our tests on smaller cells such a set typically missed a denser one's mean coefficient by 1%, and one time in ten by 4%.", "For the middle third (279 cm⁻¹, 68% on O) those are 1.67 and 2.8, and for the highest (510 cm⁻¹, 96% on O) 1.46 and 1.8. In our test, a finer set of wavevectors typically moved such a parameter by under 0.1, but by up to 0.4, and a frequency by up to 6%."]}}, "run_times": {"this_calculation": ["PBEsol single point, 15 runs: from 4 s (22 atoms, 4×4×4 k-mesh) to 37 s (44 atoms, 18 k-points) on 4 vCPUs (AMD EPYC), summing to 3.1 min.", "PBEsol single point, 5 runs (44 atoms, 18 k-points): 11 to 38 s each on 16 vCPUs, summing to 1.7 min.", "PBEsol relaxation (22 atoms, 3×3×3 k-mesh, 5 steps): 9 s on 4 vCPUs (AMD EPYC).", "The learned potential PET-MAD, relaxation, and quasi-harmonic phonons in supercells (22-atom unit cell): 4.2 min on 4 vCPUs (AMD EPYC).", "The learned potential PET-OMat, relaxation, and quasi-harmonic phonons in supercells (22-atom unit cell): 3.0 min on 4 vCPUs (AMD EPYC).", "Together these used 69 vCPU-minutes."]}}